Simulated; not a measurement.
{"formula": "SrMgAgGe2", "space_group": "I-4m2", "property": "plasma frequency and Fermi velocity", "method": {"name": "r²SCAN", "program": "The DFT code and BoltzTraP2 26.3.1", "known_error": "In our tests on 28 metals, its plasma frequencies missed the measured ones by 13% in the median and were mostly too high, most of all in the magnets Fe and FeSn, at 1.7 and 2.6 times the measured."}, "notes": ["BoltzTraP2 interpolated the bands from 180 irreducible k-points. The sums over the Fermi surface are at 300 K, without spin–orbit coupling. The plasma frequency is Drude's, unscreened. All electrons are taken to have one mean free path λ, which isn't calculated. Correlations that make electrons heavier are left out."], "values": {"plasma_frequency_eV": 4.27, "rms_fermi_velocity_1e5_m_per_s": 8.39, "resistivity_times_mean_free_path_1e-16_ohm_m2": 23.1, "lowest_plasma_frequency_eV": 3.9, "highest_plasma_frequency_eV": 4.44, "resistivity_times_mean_free_path_along_best_axis_1e-16_ohm_m2": 22.2, "resistivity_times_mean_free_path_along_worst_axis_1e-16_ohm_m2": 25.1}, "structure": {"cell": {"a": 4.417, "c": 11.339}, "sites": [["Sr", "2a", 0, 0, 0], ["Mg", "2c", 0, 0.5, 0.25], ["Ag", "2d", 0, 0.5, 0.75], ["Ge", "4e", 0, 0, 0.3902]], "relaxed_in": "r²SCAN", "starting_structure": "a calculated one from the Open Quantum Materials Database"}, "ground_state": {"method": "r²SCAN", "program": "dft", "energy_above_hull_meV_per_atom": 0, "magnetic_order": "none"}, "notes_on_the_results": {"notes": ["The plasma frequency is 4.44 eV in the ab plane and 3.90 along c, with a root mean square of 4.27. On their own k-mesh, these sums have 0.22 states per eV and atom at the Fermi level.", "The resistivity times λ is 22.2 × 10⁻¹⁶ Ω m² in the ab plane and 25.1 along c, with a harmonic mean of 23.1."]}, "run_times": {"this_property": ["r²SCAN single point with band energies, 3 runs (5 atoms, 400 k-points): from 13 s (bands at 87 k-points) to 38 s (bands at 320 k-points) on 4 vCPUs (AMD EPYC), summing to 70 s.", "BoltzTraP2, band interpolation and Boltzmann transport, 2 runs (5 atoms): 8 s (3 bands, 87 irreducible k-points) and 8 s (2 bands, 180 irreducible k-points) on 4 vCPUs (AMD EPYC).", "Together these used 5.7 vCPU-minutes."]}}